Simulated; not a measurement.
{"formula": "Ba3Pt2Cu", "space_group": "Pnma", "property": "electric field gradients and quadrupole couplings", "method": {"name": "r²SCAN", "program": "dft", "known_error": "These runs use's own PAW data, which differ from the ground state's."}, "notes": ["The gradients are for atoms at rest. Vzz is the tensor's principal value of largest size. A coupling is the size of eQVzz/h, for the isotope's tabulated quadrupole moment Q (Stone, IAEA, INDC(NDS)-0833, 2021). A site's number counts its element's sites in the structure's order.", "Spin–orbit coupling is left out, which can move the gradients at and beside Pt. In our tests it moved some heavy elements' by next to nothing, and Bi's in Bi₂Se₃ by over half."], "caution": "Some of these results are doubtful; see the notes after them.", "values": {"sites": {"Ba1": {"Vzz_1e21_V_per_m2": 6.89, "asymmetry": 0.79, "isotope": "137Ba", "quadrupole_coupling_size_MHz": 39.3, "highest_NQR_line_MHz": 21.6}, "Ba2": {"Vzz_1e21_V_per_m2": 7.61, "asymmetry": 0.96, "isotope": "137Ba", "quadrupole_coupling_size_MHz": 43.4, "highest_NQR_line_MHz": 24.8}, "Ba3": {"Vzz_1e21_V_per_m2": 12.5, "asymmetry": 0.24, "isotope": "137Ba", "quadrupole_coupling_size_MHz": 71.5, "highest_NQR_line_MHz": 36.1}, "Pt1": {"Vzz_1e21_V_per_m2": -22.2, "asymmetry": 0.6, "Vzz_axis": "towards a neighbouring Cu"}, "Pt2": {"Vzz_1e21_V_per_m2": -22.5, "asymmetry": 0.49, "Vzz_axis": "along b"}, "Cu": {"Vzz_1e21_V_per_m2": 6.57, "asymmetry": 0.12, "isotope": "63Cu", "quadrupole_coupling_size_MHz": 35.0, "highest_NQR_line_MHz": 17.5}}}, "structure": {"cell": {"a": 12.455, "b": 4.548, "c": 12.809}, "sites": [["Ba", "4c", 0.0593, 0.25, 0.1213], ["Ba", "4c", 0.2007, 0.25, 0.8042], ["Ba", "4c", 0.3803, 0.25, 0.0545], ["Pt", "4c", 0.3047, 0.25, 0.4762], ["Pt", "4c", 0.4631, 0.25, 0.82], ["Cu", "4c", 0.1262, 0.25, 0.3654]], "relaxed_in": "r²SCAN", "starting_structure": "a calculated one from the Alexandria database"}, "ground_state": {"method": "r²SCAN", "program": "dft", "energy_above_hull_meV_per_atom": 40, "magnetic_order": "none"}, "notes_on_the_results": {"notes": ["By Löwdin's projections in the DFT code, Pt1's d orbitals hold 9.22 electrons, and dxy + dx²−y² − (dxz + dyz)/2 − dz² is +0.01, with z along the axis of Vzz; Pt2's d orbitals hold 9.23 electrons, and dxy + dx²−y² − (dxz + dyz)/2 − dz² is +0.02, with z along the axis of Vzz. These counts move charge from anions to cations, so they compare only between sites with like neighbours, and to about 0.03 electron. A positive imbalance makes Vzz more positive, but uneven p orbitals, which aren't counted, often outweigh it.", "The gradient at Pt1 and Pt2 is what is left of large parts that cancel.", "At Ba1, Ba2, Ba3 and Cu, a coarser mesh of k-points may change the gradient by up to a quarter, or by 0.04 × 10²¹ V/m² where it is small.", "We haven't compared a gradient at Pt1 and Pt2 with measurement, so the known error doesn't cover it.", "Where the asymmetry is near 1, Vzz's sign and axis say little."]}, "run_times": {"this_property": ["r²SCAN single point with electric field gradients (24 atoms, 264 k-points): 43 s on 16 vCPUs (Intel Xeon).", "r²SCAN single point with electric field gradients on a coarser k-mesh as a check (24 atoms, 126 k-points): 95 s on 4 vCPUs (Intel Xeon).", "r²SCAN single point (24 atoms, 126 k-points): 80 s on 16 vCPUs (Intel Xeon).", "Together these used 39 vCPU-minutes."]}}